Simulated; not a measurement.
{"formula": "RbBe2P3O10", "space_group": "C2/c", "property": "lattice thermal conductivity", "of": {"temperature_K": 600}, "method": {"name": "the phonons' Boltzmann equation with three-phonon, four-phonon and isotope scattering, and wave-like tunnelling between branches, on forces from r²SCAN", "program": "The DFT code, phono3py 4.13 and FourPhonon 1.3, with our own scripts for the force constants", "known_error": "In our test of r²SCAN near 300 K on 44 crystals that are bonded in three dimensions, it lay typically 13% above single crystals' measured values and 50% above polycrystals', and one in ten was off by a factor of 2."}, "notes": ["The conductivity is a mean over directions, for the perfect lattice as it is at 0 K, whether or not that survives to this temperature.", "The force constants were fitted to the forces in 70 randomly displaced supercells, with Born charges found by perturbation theory with r²SCAN.", "The strongest bonds set the cubic forces' share, which says little of a loosely held atom.", "The carriers' medians are weighted by the heat that each mode carries, and that of the free path needn't be the product of the other two. These medians follow whichever modes still carry the heat, so more scattering can raise them.", "Branches are counted from the lowest at each wavevector.", "The phonons' mesh has 150 wavevectors, and a listed mode's share of the heat is that of all its equivalent wavevectors together. The modes nearest Γ also stand for the longer waves that the mesh misses, so their shares, and those of the lowest frequencies, depend on the mesh. The four-phonon rates are sampled at random, so the lifetime and share of a mode that is scattered mostly that way can be far off.", "Tunnelling between branches is in the conductivity, and is left out of the shares of the heat and of the medians.", "An element's sites are numbered in the order in which the structure lists them.", "Wavevectors q are in the reciprocal axes of the conventional cell.", "The remaining notes are on the crystal's structure and ground state.", "The gap in r²SCAN is typically 20 to 30% too narrow, by our tests."], "values": {"conductivity_W_per_m_K": 1.6, "conductivity_by_axis_W_per_m_K": {"a": 2.1, "b": 1.5, "c": 1.3}, "principal_conductivities_W_per_m_K": [1.2, 1.5, 2.1], "isotopically_pure_conductivity_W_per_m_K": 1.6, "conductivity_in_100_nm_grains_W_per_m_K": 1.5, "conductivity_by_axis_within_one_100_nm_grain_W_per_m_K": {"a": 2.0, "b": 1.4, "c": 1.2}, "frequency_below_which_heat_is_carried_in_100_nm_grains_cm-1": {"50%": 100, "90%": 496}, "percent_of_heat_by_the_lowest_three_branches_in_100_nm_grains": 33, "lattice_thermal_diffusivity_mm2_per_s": 0.62, "isochoric_heat_capacity_MJ_per_m3_K": 2.62, "heat_carriers": {"median_free_path_nm": 2.1, "median_speed_km_per_s": 2.3, "median_lifetime_ps": 0.99, "percent_of_heat_capacity_that_carries_half_the_heat": 3.1}, "frequency_below_which_heat_is_carried_cm-1": {"50%": 88, "90%": 481}, "percent_of_heat_by_frequency_cm-1": {"0 to 100": 54, "100 to 200": 19, "200 to 300": 7, "300 to 400": 6, "400 to 500": 5, "500 to 600": 2, "600 to 700": 2, "700 to 800": 2, "over 800": 3}, "percent_of_heat_by_branch": {"1": 13, "2": 14, "3": 10, "4": 5, "5": 1, "6": 2, "7 to 96": 55}, "modes_that_carry_the_most_heat": [{"branch": 2, "at": "q = (1/3, 0, −1/5)", "equivalent_wavevectors": 2, "frequency_cm-1": 40, "speed_km_per_s": 3.8, "lifetime_ps": 8.4, "percent_of_heat": 3.2}, {"branch": 3, "at": "q = (0, 1/5, 0)", "equivalent_wavevectors": 2, "frequency_cm-1": 42, "speed_km_per_s": 5.2, "lifetime_ps": 5.1, "percent_of_heat": 3.0}, {"branch": 1, "at": "q = (1/3, 0, −1/5)", "equivalent_wavevectors": 2, "frequency_cm-1": 32, "speed_km_per_s": 3.3, "lifetime_ps": 9.5, "percent_of_heat": 2.7}, {"branch": 2, "at": "q = (0, 0, 1/5)", "equivalent_wavevectors": 2, "frequency_cm-1": 26, "speed_km_per_s": 2.8, "lifetime_ps": 12, "percent_of_heat": 2.1}, {"branch": 1, "at": "q = (0, 1/5, 0)", "equivalent_wavevectors": 2, "frequency_cm-1": 24, "speed_km_per_s": 2.9, "lifetime_ps": 12, "percent_of_heat": 2.1}, {"branch": 1, "at": "q = (0, 0, 1/5)", "equivalent_wavevectors": 2, "frequency_cm-1": 24, "speed_km_per_s": 2.7, "lifetime_ps": 12, "percent_of_heat": 2.0}, {"branch": 2, "at": "q = (1/3, 1/5, 0)", "equivalent_wavevectors": 4, "frequency_cm-1": 40, "speed_km_per_s": 3.0, "lifetime_ps": 5.4, "percent_of_heat": 2.0}, {"branch": 1, "at": "q = (1/3, 1/5, −1/5)", "equivalent_wavevectors": 4, "frequency_cm-1": 33, "speed_km_per_s": 2.7, "lifetime_ps": 5.6, "percent_of_heat": 1.8}], "heat_capacity_weighted_anharmonic_linewidth_percent_of_frequency": 3.8, "cubic_forces_at_classical_thermal_displacements_percent_of_harmonic": 18, "four_phonon_percent_of_heat_carrying_phonons_scattering": 22, "tunnelling_percent_of_conductivity": 38}, "structure": {"cell": {"a": 12.213, "b": 8.715, "c": 8.956, "beta": 117.4}, "sites": [["Rb", "4e", 0, 0.2001, 0.25], ["Be", "8f", 0.2438, 0.0438, 0.0623], ["P", "4e", 0, 0.6188, 0.25], ["P", "8f", 0.1828, 0.1849, 0.7467], ["O", "8f", 0.0486, 0.2709, 0.6523], ["O", "8f", 0.106, 0.4727, 0.8763], ["O", "8f", 0.1707, 0.0675, 0.8625], ["O", "8f", 0.1955, 0.115, 0.6018], ["O", "8f", 0.2246, 0.1893, 0.1629]], "relaxed_in": "r²SCAN", "starting_structure": "a measured one from the Crystallography Open Database"}, "ground_state": {"method": "r²SCAN", "program": "dft", "energy_above_hull_meV_per_atom": 0, "magnetic_order": "none"}, "notes_on_the_results": {"notes": ["The direction of the lowest principal value lies 12° from the normal to a and b.", "The conductivity would be 22% higher without four-phonon scattering, and unchanged in the relaxation-time approximation.", "Our own correction for the longest sound waves, which phono3py's mesh samples poorly, gives 7% of the conductivity.", "The grains' walls are taken to scatter every phonon. The conductivity in grains includes 0.61 W/(m K) of tunnelling, which was calculated again with the walls' scattering added to the modes' widths. The values by axis within one grain include tunnelling.", "Tunnelling isn't calculated again for the mean values without four-phonon scattering and with one isotope of each element, but is held at 0.61 W/(m K).", "By the fitted force constants, the lowest optical mode at Γ is 35 cm⁻¹, with 43% of its kinetic energy on O (17% on O2 and 12% on O4), 36% on Rb and 20% on P (11% on P2); and the lowest mode of the waves that double the cell, at q = (0, 0, 1/2), is 42 cm⁻¹, with 39% of its kinetic energy on Rb, 38% on O (12% on O2) and 21% on P (11% on P2). Under 40 cm⁻¹ the fit can be off by tens of cm⁻¹, and can hide a weak instability. A mode can be low because its atoms are heavy, so these shares needn't show which atom is held most loosely.", "A separate calculation of its harmonic spectrum, by frozen waves, found no imaginary mode at its own wavevectors."]}, "run_times": {"this_property": ["Drawing of randomly displaced supercells: 4 s on 4 vCPUs (AMD EPYC).", "r²SCAN single point, 74 runs: from 7 s (96 atoms, 2 k-points) to 52 s (160 atoms, 4 k-points) on 16 vCPUs, summing to 19 min.", "r²SCAN DFPT permittivity and Born charges with their ground state (32 atoms, 3×3×3 k-mesh, further k-points of its own for the field's response): 19 s on 16 vCPUs (AMD EPYC).", "phono3py and FourPhonon, phonon Boltzmann transport with three-phonon scattering and randomly sampled four-phonon processes, after a fit of force constants to given forces (32 atoms, 150 three-phonon q-points): 16 min on 16 vCPUs (AMD EPYC).", "Together these used 9.2 vCPU-hours."]}}